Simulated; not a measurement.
{"fragment": "AlH(CH3)2I", "formula": "AlC2H7I", "face": "Al₃Sc(111)", "about": "Part of a network of reactions for the thermal atomic layer deposition of Al3Sc on itself. The slab was cut from the crystal at rev-vdW-DF2's lattice (a = 4.094 Å), and is 7.3 Å thick, with its lowest 50% of atoms held and Al and Sc outermost. In rev-vdW-DF2 it had the lowest surface energy of 9 endings of 5 low-index faces that aren't polar, each in its smallest cell, at chemical potentials midway between those of the film's equilibria with its two neighbouring solids. In rev-vdW-DF2's tests of this slab with Cl, CO and an adatom, a finer k-mesh than the energies' moved an energy of adsorption by up to 0.03 eV (2.3%), a wider cell (where the site was the same) by 0.04 eV (2.8%), and more held layers by 0.11 eV (7.6%), where the percentages are of those energies' mean size.", "method": "Plane-wave PAW DFT. rev-vdW-DF2 made the structures and vibrations, from starts that learned potentials proposed, and r²SCAN+rVV10, optB88-vdW and RPBE are single points on those structures. optB88-vdW is close kin to rev-vdW-DF2, so their agreement shows little, and RPBE has no dispersion, so it binds large fragments too weakly. A star marks what is adsorbed. Each fragment is alone in its cell on a clean face, where a film that grows is crowded and rough. Energies are electronic, with no zero-point energy unless they say so. The slab is Al48Sc16, with its lowest 32 atoms held, in a cell of 1.16 nm² by 25 Å, with a dipole correction. Its k-mesh is 2×2 shifted for structures and 3×3 shifted for energies, which are extrapolated from a Gaussian smearing of 0.2 eV. Each energy had a search for lower electronic states. rev-vdW-DF2's also tested for a magnet, and the other methods have spin only where it found one. Free molecules and solids were relaxed in rev-vdW-DF2 too, in cells and meshes of their own, and each method has one cutoff for them and the slab. Atoms count as bonded within 1.22 times the sum of their covalent radii plus 0.1 Å, and hollows of different stacking aren't told apart. Wavenumbers are with the slab held still, so by the reduced mass the stretch of a bond to one of its atoms is too low, by up to about half where that atom is much the lighter.", "search": "The learned potential PET-MAD relaxed 112 starts, which were made by docking it at random sites. It then tried 64 changes to the lowest. Another learned potential relaxed 144 more starts. DFT relaxed 5 of the proposed structures.", "known_errors": ["Against 9 binding energies of H, O and small molecules on Ru, Rh and Ir, derived from measurements, the mean absolute error was 0.33 eV (29% of the mean size) in rev-vdW-DF2, 0.49 (43%) in r²SCAN+rVV10, 0.33 (29%) in optB88-vdW and 0.29 (25%) in RPBE. In rev-vdW-DF2, all of them were too strong. RPBE's error is mostly that of NH₃ and two alkanes, which it binds too weakly or not at all. In rev-vdW-DF2, 7 differences between them of over 0.2 eV (0.61 on average) were 25% off, and 100% had the right sign. So rev-vdW-DF2 missed our pass mark (0.2 eV and 25%, with differences under 50% off and 85% right in sign). Trends between faces are barely tested. No measured case had a halogen, a precursor or a large ligand, or was on Mo or a compound.", "In all 26 whole reactions that were checked against tabulated enthalpies (of metal halides, carbonyls and RuO₄), all four methods put the way from the gaseous precursor to the film too far uphill, by a mean 1.6 to 1.9 eV a molecule (47% to 57% of the mean size). Their spread doesn't show this error, and how it's shared among the steps is unknown.", "A random 75 early fragments were searched again, about three times as hard and from another seed. In rev-vdW-DF2 that found a state over 0.1 eV lower (3% of a mean formation energy) in 6 of them, by at most 0.8 eV. The larger ones among them had had about 50 to 65 starts on PET-MAD, where later ones have 112."], "first_starts_that_became_something_else_on_PET-MAD": {"AlH(CH3)2* + I*": 37, "Al(CH3)2I* + H*": 20, "Al(CH3)2* + H* + I*": 5, "AlH(CH3)* + CH3* + I*": 1, "others": 1}, "formation_energy_eV": {"reaction": "Al(solid) + 2 CH4(g) + HI(g) → AlH(CH3)2I* + H2(g)", "rev-vdW-DF2": -1.47, "r²SCAN+rVV10": -1.49, "optB88-vdW": -1.75, "RPBE": -0.32, "range": "1.43 eV, 114% of their mean size (0.28 eV without RPBE)", "signs": "agree"}, "in_rev-vdW-DF2": {"bonded": "Al to 1 Sc; H to 1 Al and 1 Sc; I to 1 Sc", "bonds_to_the_slab_Å": {"Al1–Sc(s)": [3.44], "H10–Al(s)": [1.89], "H10–Sc(s)": [2.1], "I11–Sc(s)": [3.02]}, "own_bonds_Å": {"Al1–C2": 1.96, "Al1–C6": 1.96, "Al1–H10": 1.81, "Al1–I11": 2.67}, "bader_charge_e": -0.86, "bader_charges_e": {"Al1": 2.2, "C2": -0.73, "C6": -0.73, "I11": -0.7}, "work_function_eV": {"clean": 4.43, "with_it": 4.39}, "d_band_centre_of_the_bonded_atoms_when_clean_eV": 1.95, "largest_move_of_a_slab_atom_Å": 0.2, "wavenumbers_cm-1": "20 34 43 75 102 106 120 128 134 138 186 227 436 555 597 617 661 687 712 963 1174 1175 1241 1390 1391 1395 1400 2916 2924 2989 2994 3006 3007", "poses_and_their_eV_above_it_on_the_structures_mesh": [["Al to 1 Sc; H to 1 Al and 1 Sc; I to 1 Sc", 0.0], ["H to 1 Al and 1 Sc; I to 1 Sc", 0.01]], "structure_Å": "Al1 0.00 0.00 2.92; C2 1.08 -1.51 3.56; H3 0.82 -2.46 3.07; H4 0.91 -1.63 4.65; H5 2.15 -1.33 3.41; C6 0.21 1.86 3.50; H7 -0.55 2.54 3.07; H8 0.11 1.91 4.59; H9 1.20 2.25 3.23; H10 -0.06 0.02 1.10; I11 -2.58 -0.69 2.90; Sc(s) -1.74 -0.58 0.00; Al(s) 1.20 -0.68 -0.12"}, "doubts": ["Some of these results are doubtful; see the notes after them."], "notes_on_the_results": {"doubts": ["In DFT 1 of its 5 starts didn't stay whole, and the lowest of those became Al(CH3)2I* + H*, so this minimum may be a high and short-lived one, whose energy is no guide to how strongly the face binds it."]}, "run_times": ["a search for a fragment's poses with the learned potential PET-MAD (75 atoms): 711 s on 16 vCPUs (AMD EPYC).", "relaxations with a learned potential, and not DFT (75 atoms): 17 s on one shared H100.", "rev-vdW-DF2 relaxation of a slab, 6 runs (64 to 75 atoms): 17 to 196 s each on 16 vCPUs (AMD EPYC).", "rev-vdW-DF2 single point on a slab, with a search for lower electronic states, 3 runs (64 to 75 atoms): 14 to 208 s each on 16 vCPUs (AMD EPYC).", "r²SCAN+rVV10 single point on a slab, with a search for lower electronic states, 2 runs (64 to 75 atoms): 59 to 115 s each on 16 vCPUs (AMD EPYC).", "optB88-vdW single point on a slab, with a search for lower electronic states, 2 runs (64 to 75 atoms): 23 to 53 s each on 16 vCPUs (AMD EPYC).", "RPBE single point on a slab, with a search for lower electronic states, 2 runs (64 to 75 atoms): 12 to 30 s each on 16 vCPUs (AMD EPYC).", "rev-vdW-DF2 force constants of an adsorbate by finite differences in the DFT code, 2 runs (75 atoms): 388 to 579 s each on 16 vCPUs (AMD EPYC)."]}